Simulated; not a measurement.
{"formula": "CsRb(BH4)2", "space_group": "P-3m1", "property": "band gap", "method": {"name": "HSE06, without phonons or spin–orbit coupling, but for the values that name the coupling", "program": "dft"}, "values": {"band_gap_eV": 7.47, "gap_type": "indirect", "valence_top_at": "Γ", "conduction_bottom_at": "M", "least_direct_gap_eV": 7.51, "least_direct_gap_at": "M", "band_gap_with_spin_orbit_eV": 7.47}, "structure": {"cell": {"a": 4.928, "c": 8.243}, "sites": [["Cs", "1a", 0, 0, 0], ["Rb", "1b", 0, 0, 0.5], ["B", "2d", "1/3", "2/3", 0.2519], ["H", "2d", "1/3", "2/3", 0.1035], ["H", "6i", 0.4696, 0.5304, 0.299]], "relaxed_in": "r²SCAN", "starting_structure": "a calculated one from the Alexandria database"}, "ground_state": {"method": "r²SCAN", "program": "dft", "energy_above_hull_meV_per_atom": 6, "band_gap_eV": 6.7, "magnetic_order": "none"}, "notes_on_the_results": {"notes": ["Spin–orbit coupling doesn't change the gap in r²SCAN on this structure, and so is taken not to change HSE06's."], "on_the_method": {"known_error": "In our tests on 19 crystals other than halides to which it gave over 6 eV, HSE06 missed the measured gap, mostly an edge of absorption, by 0.65 eV on average, and was usually too narrow."}}, "run_times": {"this_property": ["HSE06 single point with band energies (12 atoms, 36 k-points, bands at 4 k-points): 11 s on 16 vCPUs (AMD EPYC).", "r²SCAN+SOC single point with band energies (12 atoms, 75 k-points, with a search for the band edges over many further k-points): 6 s on 16 vCPUs (Intel Xeon).", "Together these used 4.5 vCPU-minutes.", "Of these, the runs added for a study of the band edges with spin–orbit coupling (methods run: r²SCAN+SOC) used 96 vCPU-seconds.", "A calculation may also rest on runs that weren't added for it."]}}